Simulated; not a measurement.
{"film": "amorphous InGaZnO₄ of low density (4.75 g/cm³)", "defect": "one added H", "method": "Plane-wave PAW DFT in VASP 6.6.1, with the potentials In_d, Ga_d_GW, Zn, O and H, at 450 eV, in a periodic amorphous cell of about 72 metal atoms, made self-consistent at the one k-point (¼, ¼, ¼). Each run begins with a rough one in PBEsol, which in a charged cell gives a BRMIX warning, as it starts from neutral atoms. Every run is a single point at a structure that r²SCAN relaxed in our DFT code, in a cell that a learned potential had quenched. A defect's structure is a minimum from a search about one site. It needn't be the lowest there, nor its charge the stable one. The cell has one defect for about 100 O, and a uniform background cancels any charge. Its O are matched to the perfect film's by the least movement, which also names any vacant site, and a distance from the defect is from the nearest of that site and its H. The O K edge is the absorption of X-rays by one O's 1s electron, in the dipole approximation, as the mean of three polarisations. The cell is made self-consistent, without spin, with a whole 1s electron or half of one taken from that O and from the cell, in the meta-GGA r²SCAN or LAK. With that density held, the empty levels are found at four special k-points. A line's energy is its level, plus the cost in total energy of the whole hole in the same functional, plus one constant for each method, which puts crystalline ZnO's highest peak at 537.6 eV, the median of seven published spectra, which span 1.1 eV. Lines are Gaussians, 1 eV wide at half height, and there are no vibrations or excitations of a second electron. Everything is for 528 to 548 eV. The edge is where the cross-section first reaches 0.25 Mb, the mean energy is weighted by it, and a peak is a maximum that stands out by 3% of the highest. An initial-state shift is the depth of r²SCAN's 1s level with no hole, less the mean in the perfect cell. For that, the levels of the half of the atoms that lie furthest from the defect are aligned with the perfect cell's. The O is the hydroxyl's, or at a vacancy the one within 4 Å whose level the vacancy changes most, up or down. It's compared with the O at the same site of the perfect film. A film's spectrum would be the mean over all its O. The initial-state shifts aren't corrected for the charged defect's periodic images or background. In, Ga and Zn count as bonded to O within 2.65, 2.35 and 2.5 Å, and to H within 2.45, 2.2 and 2.25, and H to O within 1.3.", "film's_making": "The film is modelled by 8 cubic, periodic and stoichiometric cells of 168 atoms, with no surface and no hydrogen of their own. A learned potential cooled each from a melt, at 10 K/ps from 1,900 to 700 K, in a swollen box that it then released, which left it less dense, with wider voids. r²SCAN relaxed the cells to zero pressure, though a cube keeps a shear stress of about 1 GPa, and aged them: it put a vacancy (neutral, and +2) or a proton at each O, or a hydride beside each metal atom, relaxed, undid that and relaxed again, and kept any form that was over 0.04 eV lower with no O–O or metal–metal bond. A wider search can still find lower ones. A sputtered or ALD film isn't made so, and its structure may differ.", "known_errors": "At three sites in r²SCAN with a whole hole, a 3×3×3 mesh in place of the four k-points changed the cross-section by 1% on average, and moved the edge and peaks by at most 0.1 eV, though a faint peak can come or go. No larger cell was tried, and no second code has repeated a spectrum.", "lab_check": "Six measured peaks of crystalline β-Ga₂O₃, In₂O₃ and Mg(OH)₂ were compared with our nearest ones. On the scale that we had fixed beforehand, from the highest peaks of ZnO and MgO, r²SCAN's with a whole hole were 1.0 eV off on average, or 30% of the peaks' spacing, which misses our bar of 15%. That matched different peaks of MgO, so after seeing the spectra we set the scale here on ZnO alone. On it the miss is 0.5 eV (15%) with a whole hole in either functional, which is no fresh test. Half a hole does as well on the oxides, but gives no separate first peak in the hydroxide. The heights weren't checked, and we found no measured spectrum of a film like these or of a defect.", "series": "O K edges: added H atoms in amorphous InGaZnO₄ of low density (4.75 g/cm³)", "cell": {"name": "cell 1, site 143", "atoms_with_no_defect": "In24 Ga24 Zn24 O96", "side_Å": 13.92, "film's_density_g/cm³": 4.75}, "charge": "+1", "hydrogen_is": "a hydroxyl", "atoms_within_4_Å_of_the_defect_or_described_below,_by_their_numbers_in_this_cell,_xyz_in_Å": "H 168: 0.00 0.00 0.00; O 143: -0.13 0.95 -0.13; In 22: -1.55 1.76 1.38; In 14: -0.78 1.54 -2.21; Zn 62: 1.94 2.03 -0.52; O 162: -2.66 0.08 1.15; O 98: -2.37 -0.36 -2.07; O 101: 2.57 -1.22 -1.48; In 19: -2.88 -1.42 -0.24; O 72: -1.50 -2.78 -1.09; O 137: -0.11 -0.03 -3.38; O 132: 0.79 2.85 -1.78; O 123: 2.50 2.18 1.30; In 7: -1.05 -1.84 -2.91; O 124: -0.22 3.45 1.76; In 13: 1.86 -0.64 -3.40", "about_this_form": ["A wider search in r²SCAN has since found a lower form at this site and charge.", "The film doesn't go back once this defect is undone, so its changes include a lasting rearrangement."], "O": "atom 143", "is": "a hydroxyl's O", "neighbours_(and_how_many_O_each_metal_has)": "In at 2.23 Å (5 O), In at 2.26 Å (5 O), Zn at 2.37 Å (4 O); H at 0.966 Å", "from_the_defect_Å": 0.97, "in_the_perfect_film": "In at 2.11 Å (5 O), In at 2.14 Å (5 O), In at 2.26 Å (5 O)", "moved_from_there_Å": 0.61, "initial-state_shift_in_r²SCAN_eV": 1.27, "of_which_the_change_from_the_perfect_film_eV": 1.63, "absorption_in_the_perfect_film": {"cross-section_in_Mb_at_every_0.5_eV_from_528_eV": {"r²SCAN, whole hole": "0.00 0.00 0.00 0.01 0.04 0.14 0.40 0.85 1.12 0.95 0.71 0.63 0.67 0.62 0.50 0.45 0.47 0.50 0.51 0.57 0.67 0.68 0.63 0.54 0.48 0.46 0.44 0.43 0.42 0.38 0.34 0.33 0.32 0.32 0.34 0.34 0.33 0.33 0.32 0.34 0.40", "r²SCAN, half a hole": "0.00 0.00 0.00 0.02 0.08 0.20 0.41 0.79 1.07 1.07 0.95 0.86 0.86 0.75 0.61 0.56 0.56 0.56 0.60 0.72 0.81 0.81 0.74 0.67 0.63 0.60 0.56 0.54 0.50 0.44 0.40 0.37 0.38 0.40 0.39 0.38 0.36 0.34 0.35 0.40 0.44", "LAK, whole hole": "0.00 0.00 0.00 0.01 0.05 0.17 0.50 0.93 1.06 0.85 0.67 0.64 0.66 0.58 0.48 0.44 0.48 0.49 0.47 0.54 0.64 0.65 0.60 0.51 0.46 0.45 0.44 0.42 0.40 0.36 0.33 0.32 0.31 0.33 0.35 0.34 0.34 0.33 0.33 0.37 0.41"}, "peaks_in_eV_(and_Mb)": {"r²SCAN, whole hole": "532.0 (1.12), 534.1 (0.67), 538.3 (0.69)", "r²SCAN, half a hole": "532.2 (1.09), 538.3 (0.82)", "LAK, whole hole": "531.9 (1.07), 538.3 (0.66)"}, "edge_eV": {"r²SCAN, whole hole": 530.78, "r²SCAN, half a hole": 530.65, "LAK, whole hole": 530.65}, "mean_energy_eV": {"r²SCAN, whole hole": 537.91, "r²SCAN, half a hole": 537.93, "LAK, whole hole": 537.89}}, "absorption_with_the_defect": {"cross-section_in_Mb_at_every_0.5_eV_from_528_eV": {"r²SCAN, whole hole": "0.00 0.00 0.00 0.00 0.00 0.00 0.00 0.00 0.04 0.15 0.25 0.59 1.20 1.65 1.50 1.02 0.75 0.75 0.70 0.61 0.61 0.66 0.68 0.66 0.60 0.60 0.66 0.66 0.59 0.52 0.49 0.46 0.40 0.35 0.35 0.35 0.32 0.29 0.29 0.29 0.31", "r²SCAN, half a hole": "0.00 0.00 0.00 0.00 0.00 0.00 0.00 0.00 0.03 0.08 0.18 0.36 0.60 0.79 1.03 1.27 1.13 1.00 0.88 0.75 0.75 0.79 0.82 0.81 0.79 0.80 0.82 0.81 0.78 0.73 0.67 0.59 0.50 0.46 0.46 0.42 0.38 0.35 0.33 0.33 0.37", "LAK, whole hole": "0.00 0.00 0.00 0.00 0.00 0.00 0.00 0.01 0.09 0.24 0.33 0.73 1.34 1.57 1.26 0.89 0.74 0.72 0.65 0.59 0.58 0.63 0.67 0.64 0.57 0.57 0.67 0.69 0.59 0.51 0.49 0.45 0.38 0.33 0.33 0.33 0.30 0.29 0.30 0.30 0.32"}, "peaks_in_eV_(and_Mb)": {"r²SCAN, whole hole": "534.6 (1.67), 538.9 (0.68), 541.3 (0.67)", "r²SCAN, half a hole": "535.5 (1.27), 539.2 (0.82)", "LAK, whole hole": "534.4 (1.57), 539.0 (0.67), 541.3 (0.70)"}, "edge_eV": {"r²SCAN, whole hole": 532.98, "r²SCAN, half a hole": 533.22, "LAK, whole hole": 532.57}, "mean_energy_eV": {"r²SCAN, whole hole": 538.74, "r²SCAN, half a hole": 539.51, "LAK, whole hole": 538.67}}, "change_from_the_perfect_film_eV": {"edge": {"r²SCAN, whole hole": 2.21, "r²SCAN, half a hole": 2.56, "LAK, whole hole": 1.92}, "mean energy": {"r²SCAN, whole hole": 0.83, "r²SCAN, half a hole": 1.58, "LAK, whole hole": 0.77}}, "run_times": ["r²SCAN ground state, with core levels and field gradients, in VASP, 2 runs (168 to 169 atoms): 598 to 685 s each on 16 vCPUs (AMD EPYC, Intel Xeon).", "r²SCAN single point with a core hole, and its absorption at that density, in VASP, 2 runs (168 to 169 atoms): 1,946 to 3,338 s each on 16 vCPUs (AMD EPYC, Intel Xeon).", "r²SCAN single point with half a core hole, and its absorption at that density, in VASP, 2 runs (168 to 169 atoms): 1,828 to 2,919 s each on 16 vCPUs (AMD EPYC, Intel Xeon).", "LAK single point with a core hole, and its absorption at that density, in VASP, 2 runs (168 to 169 atoms): 3,318 to 3,500 s each on 16 vCPUs (AMD EPYC, Intel Xeon).", "LAK ground state, with core levels and field gradients, in VASP, 2 runs (168 to 169 atoms): 620 to 886 s each on 16 vCPUs (AMD EPYC, Intel Xeon)."]}